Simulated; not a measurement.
{"formula": "AgCrTe2", "space_group": "R3m", "property": "electronic permittivity and Born charges", "method": {"name": "HSE06 perturbation theory, with the ions held, on the structure from r²SCAN+rVV10, in its magnetic order", "program": "dft", "known_error": "In our tests of HSE06 on 15 magnetic insulators, beside four in which it gave no value or didn't finish, the electronic permittivity was typically 6% from the measured one, and no crystal's mean error was much over 10%, except in two compounds of Eu, whose values were 20 and 51% too high."}, "notes": ["The structure's stability wasn't tested in HSE06.", "The remaining notes are on the crystal's structure and ground state.", "r²SCAN+rVV10 can choose the wrong magnetic order, or give one to a crystal that really has none."], "caution": "Some of these results are doubtful; see the notes after them.", "structure": {"cell": {"a": 4.055, "c": 21.771}, "sites": [["Ag", "3a", 0, 0, 0], ["Cr", "3a", 0, 0, 0.1455], ["Te", "3a", 0, 0, 0.4091], ["Te", "3a", 0, 0, 0.877]], "relaxed_in": "r²SCAN+rVV10", "starting_structure": "a calculated one from the Materials Project"}, "values": {"electronic_permittivity": null, "refractive_index": null, "principal_refractive_indices": null, "birefringence": null, "reflectance_below_the_gap": null, "electronic_polarisability_Å3_per_formula_unit": null, "electronic_permittivity_tensor": null, "born_charges_e": null}, "ground_state": {"method": "r²SCAN+rVV10", "program": "dft", "energy_above_hull_meV_per_atom": 39, "magnetic_order": "antiferromagnetic"}, "notes_on_the_results": {"notes": ["The numbers that follow are only as calculated, and are too unsure to count as results. The response to a field didn't converge with the k-points of our usual mesh, and a run on a finer one gave no result.", "Electronic permittivity ε∞, with the ions held: 12.78 in the plane of a and b and 10.07 along c, with a mean of 11.88. Well below the gap and above the vibrations, the mean gives a refractive index of 3.446, and the birefringence is 0.401, with the lower index for a field along c.", "Born charges in e, as means over directions: Ag +1.11 (principal values +0.94, +0.94 and +1.44), Cr +1.55 (principal values +0.39, +2.13 and +2.13), Te1 −1.86 (principal values −2.14, −2.14 and −1.28), Te2 −0.80 (principal values −0.93, −0.93 and −0.55).", "Where the gap without exact exchange is narrow or closed, as it is here, HSE06's electronic permittivity can be far off.", "Spin–orbit coupling closes the gap in r²SCAN+rVV10, so these values, which leave it out, may be far off.", "The remaining notes are on the crystal's structure and ground state.", "Calculated moments can open a gap as narrow as this crystal's in one that is really a metal, as r²SCAN's do in TaSe₂, though a real gap may also be wider."]}, "run_times": {"this_property": ["HSE06 single point (8 atoms, 49 k-points, spin-polarised): 28 s on 16 vCPUs (AMD EPYC).", "HSE06 DFPT permittivity and Born charges with their ground state (8 atoms, 49 k-points, spin-polarised): 23 min on 32 vCPUs (AMD EPYC).", "PBEsol+U single point, 13 runs (8 atoms, spin-polarised): from 6 s (25 k-points, light settings) to 30 s (432 k-points) on 4 vCPUs (AMD EPYC), summing to 2.7 min.", "PBEsol+U search for the lowest filling of the orbitals, 2 runs (8 atoms, 16 k-points, spin-polarised, light settings): 4 to 9 s each on 4 vCPUs (AMD EPYC).", "PBEsol+U single point with band energies, 2 runs (8 atoms, 432 k-points, spin-polarised): 17 s (bands at 111 k-points) and 40 s (bands at 440 k-points) on 16 vCPUs (AMD EPYC).", "PBEsol+U single point with band energies, 2 runs (8 atoms, 432 k-points, spin-polarised): 25 s (bands at 26 k-points) and 26 s (bands at 12 k-points) on 4 vCPUs (AMD EPYC).", "HSE06 DFPT permittivity and Born charges with their ground state, unfinished (8 atoms, 169 k-points, spin-polarised): 10 h on 32 vCPUs (AMD EPYC).", "Together these used 333 vCPU-hours."]}}